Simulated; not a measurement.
{"formula": "Sc2Ru3Al", "space_group": "Cmmm", "property": "Bader charges", "method": {"name": "r²SCAN, with Bader's analysis of the density", "program": "our DFT code", "known_error": "In our tests on over 100 crystals, our DFT code's and VASP's mean charges of an element differed by 0.01 e in the median, and by about 0.3 e at most, in perchlorates, where our DFT code's match a calculation with all the electrons."}, "notes": ["A Bader charge is not an oxidation state: in a salt it's usually smaller, and in an alloy it also counts how the atoms share the space.", "Our own script averages the atoms' charges, and gives any maximum of the density on a bond between two like atoms of a non-metal or metalloid to those atoms.", "Electrons between the atoms, as in an electride, count as an atom's unless the density has a maximum there."], "structure": {"cell": {"a": 4.365, "b": 13.228, "c": 3.173}, "sites": [["Sc", "4i", 0, 0.3372, 0], ["Ru", "2c", 0.5, 0, 0.5], ["Ru", "4j", 0, 0.1602, 0.5], ["Al", "2a", 0, 0, 0]], "relaxed_in": "r²SCAN", "starting_structure": "a calculated one from the Alexandria database"}, "values": {"mean_charges_e": {"Sc": 1.48, "Ru": -1.54, "Al": 1.66}, "mean_basin_volumes_Å3": {"Sc": 9.6, "Ru": 21.8, "Al": 7.0}}, "ground_state": {"method": "r²SCAN", "program": "our DFT code", "energy_above_hull_meV_per_atom": 17, "magnetic_order": "none"}, "run_times": {"this_property": ["Our DFT code, r²SCAN single point with Bader charges (6 atoms, 972 k-points): 18 s on 4 vCPUs (AMD EPYC)."]}}